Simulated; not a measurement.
{"formula": "CsCdP3O9", "space_group": "Pnma", "property": "band gap", "method": {"name": "HSE06, without phonons or spin–orbit coupling, but for the values that name the coupling", "program": "dft"}, "notes": ["Coordinates of k are in the reciprocal axes of the conventional cell."], "values": {"band_gap_eV": 6.42, "gap_type": "indirect", "valence_top_at": "zone-boundary point k = (0, 0.5, 0.5)", "conduction_bottom_at": "Γ", "least_direct_gap_eV": 6.58, "least_direct_gap_at": "Γ", "band_gap_with_spin_orbit_eV": 6.42}, "structure": {"cell": {"a": 9.622, "b": 7.533, "c": 12.69}, "sites": [["Cs", "4c", 0.1141, 0.25, 0.0838], ["Cd", "4c", 0.4857, 0.25, 0.7212], ["P", "4c", 0.2042, 0.25, 0.5412], ["P", "8d", 0.2479, 0.0517, 0.3506], ["O", "4c", 0.0966, 0.25, 0.6237], ["O", "4c", 0.293, 0.25, 0.3159], ["O", "4c", 0.3553, 0.25, 0.5681], ["O", "8d", 0.121, 0.049, 0.8679], ["O", "8d", 0.1431, 0.5143, 0.2744], ["O", "8d", 0.1735, 0.0852, 0.4624]], "relaxed_in": "r²SCAN", "starting_structure": "a measured one from the Crystallography Open Database"}, "ground_state": {"method": "r²SCAN", "program": "dft", "energy_above_hull_meV_per_atom": 0, "band_gap_eV": 5.27, "magnetic_order": "none"}, "notes_on_the_results": {"notes": ["Spin–orbit coupling doesn't change the gap in r²SCAN on this structure, and so is taken not to change HSE06's."], "on_the_method": {"known_error": "In our tests on 19 crystals other than halides to which it gave over 6 eV, HSE06 missed the measured gap, mostly an edge of absorption, by 0.65 eV on average, and was usually too narrow."}}, "run_times": {"this_property": ["HSE06 single point with band energies (56 atoms, 8 k-points, bands at 4 k-points): 39 s on 32 vCPUs (AMD EPYC).", "r²SCAN+SOC single point with band energies (56 atoms, 12 k-points, with a search for the band edges over many further k-points): 55 s on 16 vCPUs (AMD EPYC).", "Together these used 35 vCPU-minutes.", "Of these, the runs added for a study of the band edges with spin–orbit coupling (methods run: r²SCAN+SOC) used 15 vCPU-minutes.", "A calculation may also rest on runs that weren't added for it."]}}